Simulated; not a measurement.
{"formula": "Ta2RuPdSn2", "space_group": "I-42d", "property": "orbital make-up of the electronic states", "method": {"name": "r²SCAN, with Löwdin's projections of the states", "program": "our DFT code", "known_error": "In our tests on 61 crystals, our DFT code and VASP agreed within 0.05 eV on a centre and 1 point on a share nine times in ten, but another choice of orbitals often changes a share by 10 to 60% of itself, and typically moves a centre by 0.1 eV, or by 0.3 for an early metal's d and 0.7 for a metal's p."}, "notes": ["Our DFT code projects the states on free atoms' orbitals, made orthogonal by Löwdin's method, and our own script averages over energy, so counts and shares are approximate.", "A shell's centre is the mean energy of the middle 80% of its filled states, over all its element's atoms, and its marks are the means around their 10% and 90% points. Its count includes its share of the bonds, so a formally empty shell has one too.", "Energies are from the valence-band top, and states are counted down to −12 eV, or −17 for Ta 5d, Sn 5s and Sn 5p. A shell may have gaps between its marks, so its centre is a mean and needn't be a level. Weight in a distant band can pull a mark far out, and the centre too.", "The shares of the highest filled and the lowest empty state are means over any states that are degenerate with them. Those within 0.3 eV can differ, since a flatter band nearby can outweigh that state.", "The rest of the states lies in shells that aren't named, such as most elements' outer s, or in no orbital, as between the atoms. Most metals' empty p shells aren't projected on, so their neighbours' counts and shares take in part of that weight.", "These states are calculated without spin–orbit coupling, which would split Sn 5p and Ta 5d.", "The remaining notes are on the crystal's structure and ground state.", "In an intermetallic compound, boride, carbide or silicide of a transition metal, the gap in r²SCAN can be too wide as well as too narrow."], "values": {"filled_shells": {"Ta 5d": {"electrons_per_atom": 3.8, "centre_eV": -1.91, "lower_mark_eV": -5.2, "upper_mark_eV": -0.3}, "Ru 4d": {"electrons_per_atom": 7.4, "centre_eV": -2.31, "lower_mark_eV": -3.9, "upper_mark_eV": -0.7}, "Pd 4d": {"electrons_per_atom": 9.1, "centre_eV": -4.19, "lower_mark_eV": -5.2, "upper_mark_eV": -2.7}, "Sn 5s": {"electrons_per_atom": 1.3, "centre_eV": -7.69, "lower_mark_eV": -8.9, "upper_mark_eV": -3.0}, "Sn 5p": {"electrons_per_atom": 3.0, "centre_eV": -2.72, "lower_mark_eV": -5.1, "upper_mark_eV": -0.5}}, "shares_within_0.3_eV_of_the_valence_band_top_percent": {"Ta 5d": 48, "Ru 4d": 25, "Sn 5p": 20, "Pd 4d": 2, "the rest": 6}, "shares_within_0.3_eV_of_the_conduction_band_bottom_percent": {"Ta 5d": 69, "Pd 4d": 11, "Sn 5p": 11, "Ru 4d": 6, "the rest": 3}, "shares_of_the_highest_filled_state_percent": {"Ru 4d": 40, "Ta 5d": 34, "Sn 5p": 14, "Pd 4d": 3, "Sn 5s": 1, "the rest": 8}, "shares_of_the_lowest_empty_state_percent": {"Ta 5d": 63, "Pd 4d": 16, "Sn 5p": 12, "Ru 4d": 7, "the rest": 2}}, "structure": {"cell": {"a": 6.193, "c": 12.35}, "sites": [["Ta", "8d", 0.239, 0.25, 0.125], ["Ru", "4a", 0, 0, 0], ["Pd", "4b", 0, 0, 0.5], ["Sn", "8d", 0.7486, 0.25, 0.125]], "relaxed_in": "r²SCAN", "starting_structure": "a calculated one from the Open Quantum Materials Database"}, "ground_state": {"method": "r²SCAN", "program": "our DFT code", "energy_above_hull_meV_per_atom": 50, "magnetic_order": "none"}, "run_times": {"this_property": ["Our DFT code, r²SCAN single point with density of states (12 atoms, 6×6×6 k-mesh, 10×10×10 k-mesh for the density of states): 39 s on 16 vCPUs (AMD EPYC)."]}}